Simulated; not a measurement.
{"formula": "Ni2ScSnO6", "space_group": "R3", "property": "plasma frequency and Fermi velocity", "method": {"name": "r²SCAN+U (U = 2.4 eV on Ni)", "program": "The DFT code and BoltzTraP2 26.3.1", "known_error": "In our tests on 28 metals, its plasma frequencies missed the measured ones by 13% in the median and were mostly too high, most of all in the magnets Fe and FeSn, at 1.7 and 2.6 times the measured."}, "notes": ["BoltzTraP2 interpolated the bands from 371 irreducible k-points. The sums over the Fermi surface are at 300 K, without spin–orbit coupling. The plasma frequency is Drude's, unscreened. All electrons are taken to have one mean free path λ, which isn't calculated. Correlations that make electrons heavier are left out.", "These figures depend on the U, and this method can leave a real Mott insulator metallic.", "These are the figures of the magnetic order that is given, and can change much with that order.", "The remaining notes are on the crystal's structure and ground state.", "r²SCAN+U can choose the wrong magnetic order, or give one to a crystal that really has none."], "caution": "The crystal's structure or ground state is in some doubt; see the notes after the results.", "values": {"plasma_frequency_eV": 1.79, "rms_fermi_velocity_1e5_m_per_s": 2.7, "resistivity_times_mean_free_path_1e-16_ohm_m2": 44.6, "lowest_plasma_frequency_eV": 1.61, "highest_plasma_frequency_eV": 2.11, "resistivity_times_mean_free_path_along_best_axis_1e-16_ohm_m2": 34.8, "resistivity_times_mean_free_path_along_worst_axis_1e-16_ohm_m2": 51.9, "spin_polarisation_of_current_percent": 100}, "structure": {"cell": {"a": 5.157, "c": 13.945}, "sites": [["Ni", "3a", 0, 0, 0], ["Ni", "3a", 0, 0, 0.4976], ["Sc", "3a", 0, 0, 0.2041], ["Sn", "3a", 0, 0, 0.7002], ["O", "9b", 0.0111, 0.3079, 0.0947], ["O", "9b", 0.0201, 0.7104, 0.5967]], "relaxed_in": "r²SCAN+U (U = 2.4 eV on Ni)", "starting_structure": "a calculated one from the Alexandria database"}, "ground_state": {"method": "r²SCAN+U", "program": "dft", "energy_above_hull_meV_per_atom": 59, "magnetic_order": "ferromagnetic", "kind_of_order_is_decided_in_this_method": false}, "notes_on_the_results": {"notes": ["The plasma frequency is 1.61 eV in the ab plane and 2.11 along c, with a root mean square of 1.79.", "The resistivity times λ is 51.9 × 10⁻¹⁶ Ω m² in the ab plane and 34.8 along c, with a harmonic mean of 44.6.", "The mean plasma frequency is 1.79 eV for the majority spin and 0.00 eV for the minority spin, which add in squares. In these sums the two spins have 0.18 and 0.00 states per eV and atom. With one relaxation time, the current's spin polarisation is 100%, in favour of the majority spin.", "The remaining notes are on the crystal's structure and ground state.", "The magnetic order is undecided, since the lowest states are too close to rank with confidence.", "The gap depends on the order: in r²SCAN+U and on the same k-points, another state, with opposed spins and no net moment, has a gap of 0.53 eV.", "The Ni ions lie on a symmetry axis and, by a rough count from the net moment, may have their d level partly filled, and no run started from a Jahn–Teller distortion that alternates from ion to ion. So r²SCAN+U could have missed a gap that needs such a distortion, or an order of the orbitals or charges.", "The crystal comes out as a metal with its U, which suits insulators: a U favours moments, and an order of charges or orbitals that would open a gap can be missed."]}, "run_times": {"this_property": ["r²SCAN+U single point with band energies, 3 runs (10 atoms, 1,024 k-points, spin-polarised): from 28 s (bands at 125 k-points) to 39 s (bands at 371 k-points) on 16 vCPUs (AMD EPYC), summing to 1.7 min.", "BoltzTraP2, band interpolation and Boltzmann transport, 2 runs (10 atoms, 3 bands): 3 s (125 irreducible k-points) and 3 s (371 irreducible k-points) on 4 vCPUs (AMD EPYC).", "Together these used 28 vCPU-minutes."]}}